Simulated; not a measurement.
{"formula": "MnPt2Zn6", "space_group": "C2/m", "property": "Bader charges", "method": {"name": "r²SCAN, with Bader's analysis of the density", "program": "our DFT code", "known_error": "In our tests on over 100 crystals, our DFT code's and VASP's mean charges of an element differed by 0.01 e in the median, and by about 0.3 e at most, in perchlorates, where our DFT code's match a calculation with all the electrons."}, "notes": ["Sites are numbered by element in the order of the structure's list, and are given only where an element's atoms differ by 0.05 e or more.", "A Bader charge is not an oxidation state: in a salt it's usually smaller, and in an alloy it also counts how the atoms share the space.", "Our own script averages the atoms' charges, and gives any maximum of the density on a bond between two like atoms of a non-metal or metalloid to those atoms.", "Electrons between the atoms, as in an electride, count as an atom's unless the density has a maximum there.", "The values leave out spin–orbit coupling.", "The remaining notes are on the crystal's structure and ground state.", "r²SCAN can give a metal moments that are too large, or that the real one lacks, and can choose the wrong order."], "values": {"mean_charges_e": {"Mn": 0.81, "Pt": -1.09, "Zn": 0.23}, "charges_of_unlike_sites_e": {"Zn1": 0.32, "Zn2": 0.28, "Zn3": 0.08}, "mean_basin_volumes_Å3": {"Mn": 11.1, "Pt": 20.1, "Zn": 12.7}}, "structure": {"cell": {"a": 11.617, "b": 3.826, "c": 6.083, "beta": 109.09}, "sites": [["Mn", "2a", 0, 0, 0], ["Pt", "4i", 0.4389, 0, 0.6703], ["Zn", "4i", 0.1052, 0, 0.663], ["Zn", "4i", 0.2226, 0, 0.3373], ["Zn", "4i", 0.3324, 0, 0.0018]], "relaxed_in": "r²SCAN", "starting_structure": "a calculated one from the Alexandria database"}, "ground_state": {"method": "r²SCAN", "program": "our DFT code", "energy_above_hull_meV_per_atom": 64, "magnetic_order": "ferromagnetic"}, "run_times": {"this_property": ["Our DFT code, r²SCAN single point with Bader charges (9 atoms, 864 k-points, spin-polarised): 2.3 min on 16 vCPUs (Intel Xeon)."]}}